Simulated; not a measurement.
{"formula": "BaWO4", "space_group": "I4_1/a", "property": "the elastic constants, and the bulk, shear and Young's moduli", "method": {"name": "small strains, starting from the crystal as relaxed in revPBE", "program": "our DFT code", "run_in": "revPBE", "as_run": ["Our DFT code strained the relaxed crystal, in revPBE."], "in_general": "The cell is strained slightly along each independent direction, its atoms are relaxed, and the elastic constants are read from the stresses, in the ground state's own method and magnetic order. The moduli are Hill's means for a dense polycrystal at 0 K. They say how a perfect crystal gives at first, and nothing of when it yields or breaks. Our DFT code, VASP or ABINIT gives the forces and stresses, and our own scripts fit the constants to them. Outside our DFT code they also relax the atoms, and they correct VASP's stress for its cutoff."}, "notes": ["Our DFT code strained the relaxed crystal, in revPBE."], "values": {"bulk_modulus_in_GPa": 48, "shear_modulus_in_GPa": 21, "Young's_modulus_in_GPa": 54}, "structure": {"origin_choice": 2, "cell": {"a": 5.751, "c": 13.098}, "sites": [["Ba", "4a", 0, 0.25, 0.125], ["W", "4b", 0, 0.25, 0.625], ["O", "16f", 0.1168, 0.0175, 0.7015]], "relaxed_in": "revPBE", "starting_structure": "a calculated one from the Materials Project"}, "notes_on_the_results": {"notes": ["Elastic constants in GPa (atoms relaxed under strains of about 1%, x along a and y in the plane of a and b): C₁₁ = 78.2, C₁₂ = 37.5, C₁₃ = 33.0, C₃₃ = 67.2, C₄₄ = 21.6, C₆₆ = 22.9, C₁₆ = −7.0.", "A polycrystal, by Hill's mean: bulk modulus 47.6 GPa, shear modulus 20.7 GPa, Young's modulus 54.2 GPa, Poisson's ratio 0.31."]}, "run_times": {"this_calculation": ["Our DFT code, revPBE relaxation in a fixed cell for the elastic constants, 3 runs (12 atoms, 75 k-points): from 7 s (1 step) to 18 s (6 steps) on 4 vCPUs, summing to 42 s.", "Our DFT code, revPBE relaxation in a fixed cell for the elastic constants, 2 runs (12 atoms, 75 k-points): 10 s (7 steps) and 17 s (6 steps) on 16 vCPUs (AMD EPYC).", "Together these used 10 vCPU-minutes."]}}